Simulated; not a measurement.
{"formula": "VMo2", "space_group": "I4/mmm", "property": "electric field gradients and quadrupole couplings", "method": {"name": "r²SCAN", "program": "dft", "known_error": "In our tests on 74 crystals, 83 quadrupole couplings of various elements lay typically 10% from the measured ones, and within 25% four times in five, though small ones can be far off."}, "notes": ["The gradients are for atoms at rest. Vzz is the tensor's principal value of largest size. A coupling is the size of eQVzz/h, for the isotope's tabulated quadrupole moment Q (Stone, IAEA, INDC(NDS)-0833, 2021)."], "caution": "Some of these results are doubtful; see the notes after them.", "values": {"sites": {"V": {"Vzz_1e21_V_per_m2": -0.04, "asymmetry": 0.0, "Vzz_axis": "along c", "isotope": "51V", "quadrupole_coupling_size_MHz": 0.056, "highest_NQR_line_MHz": 0.012}, "Mo": {"Vzz_1e21_V_per_m2": -0.17, "asymmetry": 0.0, "isotope": "95Mo", "quadrupole_coupling_size_MHz": 0.091, "highest_NQR_line_MHz": 0.027}}}, "structure": {"cell": {"a": 3.092, "c": 9.264}, "sites": [["V", "2a", 0, 0, 0], ["Mo", "4e", 0, 0, 0.3344]], "relaxed_in": "r²SCAN", "starting_structure": "a calculated one from the Alexandria database"}, "ground_state": {"method": "r²SCAN", "program": "dft", "energy_above_hull_meV_per_atom": 0, "magnetic_order": "none"}, "notes_on_the_results": {"notes": ["At V, a coarser mesh of k-points changes the gradient by 13%.", "By Löwdin's projections, V's d orbitals hold 3.88 electrons, and dxy + dx²−y² − (dxz + dyz)/2 − dz² is −0.01, with z along the axis of Vzz. These counts move charge from anions to cations, so they compare only between sites with like neighbours, and to about 0.03 electron. A positive imbalance makes Vzz more positive, but uneven p orbitals, which aren't counted, often outweigh it.", "At Mo, a coarser mesh of k-points may change the gradient by up to a quarter, or by 0.04 × 10²¹ V/m² where it is small."]}, "run_times": {"this_property": ["r²SCAN single point with electric field gradients (3 atoms, 23,328 k-points): 10 s on 16 vCPUs (AMD EPYC).", "r²SCAN single point with electric field gradients (3 atoms, 9,000 k-points): 14 s on 4 vCPUs (AMD EPYC).", "r²SCAN single point (3 atoms, 4,500 k-points): 11 s on 4 vCPUs (AMD EPYC).", "Together these used 4.3 vCPU-minutes."]}}